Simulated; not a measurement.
{"formula": "Sr2BiAlO6", "space_group": "Fm-3m", "property": "relaxed structure and formation energy", "method": {"name": "r²SCAN", "program": "dft", "known_error": "On oxides and halides in our tests, it missed measured formation enthalpies by 0.07 eV per atom and volumes by 1% on average. Its competing phases and elements may have used any of our builds. Put on one zero, their energies agreed within 0.13 meV per atom in nine of ten, but about one magnetic run in fifty ended in another state."}, "notes": ["A learned potential took the relaxation's first steps, and DFT finished it. No distortion of lower symmetry was looked for, except any that an order of spins or orbitals brings, so the crystal may be unstable against one.", "The values with spin–orbit coupling rest on a further run, with no atom moved. All the others leave it out. In our tests on four compounds of Pb, formation energies lay 0.12 eV per atom below measured enthalpies on average without the coupling, and 0.03 below with it.", "The hull is built from a list of measured and predicted phases of these elements, in the same method. Most of those were relaxed by a learned potential and then loosely by DFT, which in a few left the potential's cell as it was.", "Without spin–orbit coupling, which lowers free atoms of Tl, Pb, Bi and Po, the cohesive energy is too high.", "The formation energy is relative to fcc Sr (ferromagnetic in r²SCAN, unlike the real metal; the moments lower that metal by about 8 meV per Sr atom), rhombohedral Bi, fcc Al and O₂ molecules.", "Our list of phases has no other structure of this formula, so none was compared.", "The relaxed crystal is itself among the listed phases, one from the Materials Project."], "structure": {"cell": {"a": 7.944}, "sites": [["Sr", "8c", 0.25, 0.25, 0.25], ["Bi", "4a", 0, 0, 0], ["Al", "4b", 0.5, 0.5, 0.5], ["O", "24e", 0.26, 0, 0]], "relaxed_in": "r²SCAN", "before_relaxation": {"source": "a calculated one from the Materials Project", "space_group": "Fm-3m", "cell": {"a": 8.064}, "sites": [["Sr", "8c", 0.25, 0.25, 0.25], ["Bi", "4a", 0, 0, 0], ["Al", "4b", 0.5, 0.5, 0.5], ["O", "24e", 0.2614, 0, 0]]}}, "values": {"formation_energy_eV_per_atom": -2.47, "energy_above_hull_meV_per_atom": 36, "cohesive_energy_eV_per_atom": 5.12, "band_gap_eV": 0.92, "gap_is_direct": true, "least_direct_gap_eV": 0.92, "density_g_per_cm3": 6.72, "volume_Å3_per_atom": 12.53, "magnetic_order": "none", "formation_energy_with_spin_orbit_eV_per_atom": -2.422, "band_gap_with_spin_orbit_eV": 0.96, "least_direct_gap_with_spin_orbit_eV": 0.96, "dimensions_of_bonding": 3, "is_polar": false, "nearest_neighbours_Å": {"Al–O": 1.91, "Bi–O": 2.07, "Sr–O": 2.81}, "neighbours": {"Sr": "12 O at 2.81 Å [SrO₁₂ cuboctahedron]", "Bi": "6 O at 2.07 Å [BiO₆ octahedron]", "Al": "6 O at 1.91 Å [AlO₆ octahedron]", "O": "1 Al at 1.91 Å, 1 Bi at 2.07 Å (Al–O–Bi 180°) and 4 Sr at 2.81 Å"}, "shortest_distances_of_other_pairs_Å": {"Sr–Bi": 3.44, "Sr–Al": 3.44, "Sr–Sr": 3.97, "Bi–Al": 3.97}, "lowest_mixture_of_other_formulas": [{"formula": "Sr4Bi2O9", "space_group": "P2_1/c", "share_of_atoms": 0.375, "formation_energy_eV_per_atom": -2.206, "structure_is_by_analogy": true}, {"formula": "SrAl2O4", "space_group": "P2_1", "share_of_atoms": 0.35, "formation_energy_eV_per_atom": -3.323, "structure_is_from": "the Materials Project"}, {"formula": "Sr2Bi2O7", "space_group": "Imma", "share_of_atoms": 0.275, "formation_energy_eV_per_atom": -1.875, "structure_is_by_analogy": true}], "energy_above_that_mixture_meV_per_atom": 36}, "notes_on_the_results": {"notes": ["Through its 12 O, Sr shares faces with 6 Sr, 4 Bi and 4 Al, and corners with 12 Sr. Through its 6 O, Bi shares faces with 8 Sr, and corners with 6 Al. Through its 6 O, Al shares faces with 8 Sr, and corners with 6 Bi.", "No moments survive from a start with parallel spins.", "The band gap is direct, at Γ.", "At its size, the gap in r²SCAN is typically 20 to 40% too narrow, by our tests, and can be under half the real one."]}, "run_times": {"relaxation_and_ground_state": ["The learned potential PET-MAD, first guess at the structure, which DFT may not use (10 atoms): 13 s on 4 vCPUs (AMD EPYC).", "r²SCAN single point, 3 runs (10 atoms): from 6 s (7×7×7 k-mesh) to 7 s (4×4×4 k-mesh, spin-polarised) on 4 vCPUs (AMD EPYC), summing to 19 s.", "r²SCAN relaxation (10 atoms, 5×5×5 k-mesh, 5 steps): 10 s on 4 vCPUs (AMD EPYC).", "r²SCAN single point with band energies, 2 runs (10 atoms, 6×6×6 k-mesh): 7 s (bands at 45 k-points) and 7 s (bands at 2 k-points) on 4 vCPUs (AMD EPYC).", "r²SCAN+SOC single point with band energies (10 atoms, 5×5×5 k-mesh, bands at 5 k-points): 11 s on 4 vCPUs (AMD EPYC).", "Together these used 4.5 vCPU-minutes."]}}